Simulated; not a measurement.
{"formula": "HgCdTe2", "space_group": "Pmn2_1", "property": "point defect", "of": {"defect": "Tb on Hg's site"}, "method": {"name": "r²SCAN+rVV10 supercell at one k-point, searched from several starting structures in PBEsol, corrected for its size, and set against HSE06's band edges, with the 4f electrons of Tb held in the core, as many as Tb³⁺ has", "program": "VASP 6.6.1, with our DFT code for the band edges and the permittivity, and pydefect 0.10.1 for the correction", "known_error": "This sort of defect wasn't checked systematically, but donors' levels deeper than 0.1 eV were 0.4 eV from measured ones on average, and anion vacancies' 0.6 eV; any level at which the 4f shell of Tb gains or loses an electron is missing, and so is any charge that needs one; formation energies were 0.5 eV off for Schottky and Frenkel pairs, nearly all in halides, and a like calculation of neutral oxygen vacancies was 0.8 eV off."}, "notes": ["The remaining notes are on the crystal's structure and ground state.", "The ground state's two gaps alone don't show whether spin–orbit coupling has inverted the bands.", "With spin–orbit coupling a gap in r²SCAN+rVV10 is usually too narrow, unless the bands are inverted, so it needn't be nearer the real one than the gap without."], "caution": "Some of these results are doubtful; see the notes after them.", "structure": {"cell": {"a": 4.604, "b": 7.965, "c": 7.568}, "sites": [["Hg", "2a", 0, 0.0829, 0], ["Cd", "2a", 0, 0.4177, 0.4997], ["Te", "2a", 0, 0.0841, 0.3739], ["Te", "2a", 0, 0.4173, 0.8729]], "relaxed_in": "r²SCAN+rVV10", "starting_structure": "a calculated one from the Alexandria database"}, "values": {"stable_charges": null, "transition_levels": null, "formation_energy_with_fermi_level_at_valence_band_top_eV": null, "formation_energy_with_fermi_level_in_mid_gap_eV": null}, "ground_state": {"method": "r²SCAN+rVV10", "program": "our DFT code", "energy_above_hull_meV_per_atom": 9, "magnetic_order": "none"}, "notes_on_the_results": {"notes": ["Charges from +1 to −1 were calculated, in a supercell of 48 atoms whose images lie 11.0 Å apart. There, at one mean-value k-point, away from Γ, VASP relaxed ten defect structures with PBEsol, and then, with r²SCAN+rVV10, the best at each charge that the defect held. A relaxation stops, often at its first step in the second functional, once it is predicted to gain under 4 meV more in the first or 8 meV in the second, and that gain is counted. One that runs out of steps may have up to 50 meV left. The size correction (after Kumagai and Oba) uses a static permittivity of 13.5 to 14.5 by axis, from our DFT code's perturbation theory with r²SCAN. That functional gives this crystal a direct gap of only 0.34 eV, so the permittivity is a rough one, from a coarse k-mesh that avoids the points of high symmetry.", "The band edges are HSE06's, by our DFT code, 0.7 eV apart. Aligned by the mean electrostatic potential, HSE06's valence-band top lies 0.21 eV below r²SCAN+rVV10's, and its conduction-band bottom 0.21 eV above r²SCAN+rVV10's, whose gap is 0.30 eV with the supercell's settings. These values leave out spin–orbit coupling, which narrows the ground state's gap by 0.23 eV. Unless it is said below, a deep level stays put while those edges move, so its depth changes by that edge's shift.", "The defect's levels aren't settled, since at a charge of −1 the whole cell rearranged. Started from the same rearrangement, the perfect supercell gains nothing that matters in PBEsol, so the rearrangement is the defect's own, and reaches too far for this cell.", "The study goes on without counting those runs of the defect, so none of the numbers below is settled. That leaves no calculated state at a charge of −1, though one there may be stable. It may lie far lower, so any formation energy below may be far too high, and any charge beyond those that were calculated is a guess. As the Fermi level rises through the gap, the defect's charge goes from +1 to 0. (+1/0) is shallow: no deeper state of its electron was found, and a hydrogen-like model with a calculated band mass of 0.065 free-electron masses binds it by under 0.01 eV.", "At a charge of +1, it has 4 Te at 2.94 Å, where Hg had 4 Te at 2.83 Å.", "Formation energy, not settled: 0.92 eV with the Fermi level in mid-gap (0.56 eV at the valence-band top and 1.28 eV at the conduction-band bottom), under the conditions of growth that favour the defect most, with chemical potentials, counted from the elements at 0 K, of −3.73 eV for Tb and 0.00 eV for Hg, in equilibrium with elemental Hg, solid HgTe from the Materials Project and solid Tb₂Te₃ from the Materials Project. These energies put the crystal 9 meV per atom above its competing phases of other formulas, which is within the functional's error, so it is taken as level with them, which narrows the chemical potentials' range or fixes them.", "At a charge of −1 at least one starting structure didn't settle, or rearranged the whole cell, and is left out. The 4f electrons of Tb are held in the core, so any band edge, level or trapping that they would bring is left out. At a charge of −1 the extra electrons spread widely from each of the search's usual starting structures that settled in PBEsol, whose conduction band lies too low. So four distorted starting structures were relaxed again at a k-point where that band lies 0.57 eV higher. The lowest structure that kept those electrons localised is the best at that charge back at the usual k-point, but its distortion reaches too far for this cell. A DX centre isn't ruled out.", "These further numbers aren't settled. A state at a charge of −1 isn't counted, since the whole cell rearranged. If it is counted, then by r²SCAN+rVV10's own states, at +1 and −1, the uncounted state at a charge of −1 misses being stable by 0.82 eV.", "With so narrow a gap in r²SCAN the bands are far from parabolic, so the band mass is rough, and so is a shallow level's depth. Only the nearest neighbours are listed, so longer bonds may be left out.", "Another form of this crystal is 5 meV per atom lower, so this one may be unstable to a distortion that this supercell can't hold.", "The remaining notes are on the crystal's structure and ground state.", "In r²SCAN+rVV10, a gap as narrow as this crystal's is often half the real one, or less."]}, "run_times": {"this_property": ["Our DFT code, r²SCAN single point, 2 runs (8 atoms): 10 s (45 k-points) and 20 s (144 k-points) on 4 vCPUs.", "Our DFT code, r²SCAN single point with band energies (8 atoms, 90 k-points, bands at 111 k-points): 14 s on 16 vCPUs (AMD EPYC).", "Our DFT code, r²SCAN single point with band energies, 2 runs (8 atoms, 90 k-points, bands at 4 k-points): 15 to 18 s each on 4 vCPUs (AMD EPYC).", "Our DFT code, HSE06 single point (8 atoms, 54 k-points): 1.8 min on 16 vCPUs (AMD EPYC).", "Our DFT code, r²SCAN single point with band energies (8 atoms, 72 k-points, bands at 4 k-points): 15 s on 4 vCPUs (AMD EPYC).", "Our DFT code, r²SCAN DFPT permittivity and Born charges with their ground state (8 atoms, 45 k-points): 3.0 min on 16 vCPUs (AMD EPYC).", "Our DFT code, r²SCAN DFPT Γ-point phonons with their ground state (8 atoms, 45 k-points): 15 min on 16 vCPUs (AMD EPYC).", "pydefect, finite-size charge corrections, 11 runs: 2 to 5 s each on 4 vCPUs, summing to 30 s.", "Its runs, timed or not, include those on the perfect crystal, and any on an element, but not those behind its hull of competing phases."]}}